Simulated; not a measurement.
{"formula": "Ni3(O2)4", "space_group": "R-3", "property": "vacancy", "of": {"defect": "O vacancy", "site": ["O", "6c", 0, 0, 0.0902], "charge": 0}, "method": {"name": "r²SCAN+U (U = 2.4 eV on Ni) supercell, relaxed in a fixed cell", "program": "dft", "known_error": ""}, "notes": ["It is in a ferrimagnetic supercell of 88 atoms that repeats every 9.4 Å.", "The crystal is a metal, so the vacancy's electrons weren't started on chosen atoms, where a U might hold them.", "With a U, the energy of elemental O has a shift that is fitted to measured formation enthalpies.", "An element's sites are numbered in the order in which the structure lists them.", "The remaining notes are on the crystal's structure and ground state.", "r²SCAN+U can choose the wrong magnetic order, or give one to a crystal that really has none."], "caution": "Some of these results are doubtful; see the notes after them.", "values": {"formation_energy_with_its_atom_put_in_its_element_eV": 1.07, "the_same_with_no_atom_moved_eV": 1.63, "element_as": "O₂'s fitted energy", "change_of_net_moment_muB": 0.0}, "structure": {"cell": {"a": 6.67, "c": 8.052}, "sites": [["Ni", "9d", 0.5, 0, 0.5], ["O", "6c", 0, 0, 0.0902], ["O", "18f", 0.0491, 0.4352, 0.0258]], "relaxed_in": "r²SCAN+U (U = 2.4 eV on Ni)", "starting_structure": "a calculated one from the Open Quantum Materials Database"}, "ground_state": {"method": "r²SCAN+U", "program": "dft", "energy_above_hull_meV_per_atom": 101, "magnetic_order": "ferrimagnetic"}, "notes_on_the_results": {"notes": ["Of the sites that DFT relaxed, the cheapest is O1.", "Relaxing moves the nearest atom, O, by 0.74 Å inwards. The distances that shorten by 0.4 Å or more, to under 3.6 Å, are 3 Ni–O from 2.83 to 2.26 Å and 6 O–O from 3.98 to 3.30 Å.", "A learned potential (PET-OMat) gave DFT its first guesses, and found no other low minimum by pushing the atoms around this vacancy. From the undistorted crystal, DFT reached the same energy. Also relaxed: O2, 0.29 eV higher (its largest move is O's 0.40 Å); another O2 from its first guess, 0.29 eV higher (its largest move is O's 0.71 Å and its shortest new contact is Ni–O at 2.13 Å); another O2 from the undistorted crystal, 0.32 eV higher (its largest move is O's 0.47 Å); a third O2, 0.32 eV higher. That comparison is only on the relaxation's coarser k-points.", "The crystal lies above a mixture that has elemental O, so O's chemical potential in it may be above the element's, which would raise the energy by as much.", "The remaining notes are on the crystal's structure and ground state.", "The crystal comes out as a metal with its U, which suits insulators: a U favours moments, and an order of charges or orbitals that would open a gap can be missed."]}, "run_times": {"this_property": ["The learned potential PET-OMat, relaxations of a supercell with a vacancy (87 atoms, 4 defect positions): 33 s on 16 vCPUs (Intel Xeon).", "r²SCAN+U relaxation in a fixed cell, 9 runs (3×3×3 k-mesh, spin-polarised): from 4.9 min (88 atoms, 5 steps) to 27 min (87 atoms, 8 steps) on 16 vCPUs (AMD EPYC), summing to 1.7 h.", "r²SCAN+U single point, 6 runs (spin-polarised): from 12 s (11 atoms, 216 k-points) to 5.3 min (87 atoms, 3×3×3 k-mesh) on 16 vCPUs (AMD EPYC), summing to 18 min.", "r²SCAN+U single point (87 atoms, 6×6×6 k-mesh, spin-polarised): 19 min on 32 vCPUs (AMD EPYC).", "Together these used 42 vCPU-hours.", "Its runs, timed or not, include those on the perfect crystal, but not any shared ones behind its element's energy."]}}